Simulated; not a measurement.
{"formula": "RbSrYCl6", "space_group": "P-31c", "property": "effective masses", "method": {"name": "r²SCAN+rVV10 without spin–orbit coupling or phonons, as the bare bands' conductivity masses, averaged over each edge's carriers at 300 K", "program": "The DFT code and BoltzTraP2 26.3.1"}, "notes": ["A carrier's mass is the harmonic mean over directions.", "The distance to the next band is the least at one k-point, among the states within 0.1 eV of the edge.", "Coordinates of k are in the reciprocal axes of the conventional cell.", "The remaining notes are on the crystal's structure and ground state.", "The gap of a halide in r²SCAN+rVV10 is typically 25 to 35% too narrow, by our tests."], "caution": "Some of these results are doubtful; see the notes after them.", "values": {"electron_mass_mₑ": 6.4, "electron_masses_by_direction_mₑ": {"in the ab plane": 4.8, "along c": 22}, "electron_density_of_states_mass_mₑ": 10, "effective_density_of_conduction_states_at_300_K_per_cm3": 8.2e+20, "conduction_bottom_at": "M", "distance_to_the_next_conduction_band_eV": 0.0, "hole_mass_mₑ": 9.5, "hole_masses_by_direction_mₑ": {"in the ab plane": 23, "along c": 4.4}, "hole_density_of_states_mass_mₑ": 18, "effective_density_of_valence_states_at_300_K_per_cm3": 1.9e+21, "valence_top_at": "near k = (0.22, 0, 0)", "distance_to_the_next_valence_band_eV": 0.0}, "structure": {"cell": {"a": 7.32, "c": 13.058}, "sites": [["Rb", "2b", 0, 0, 0], ["Sr", "2c", "1/3", "2/3", 0.25], ["Y", "2d", "2/3", "1/3", 0.25], ["Cl", "12i", 0.0248, 0.385, 0.634]], "relaxed_in": "r²SCAN+rVV10", "starting_structure": "a calculated one from the Alexandria database"}, "ground_state": {"method": "r²SCAN+rVV10", "program": "dft", "energy_above_hull_meV_per_atom": 53, "magnetic_order": "none"}, "notes_on_the_results": {"on_the_method": {"known_error": "We have no test on bands as narrow as its electrons' and holes', whose masses depend strongly on the functional, and whose real carriers often hop as small polarons."}}, "run_times": {"this_property": ["r²SCAN+rVV10 single point with band energies, 5 runs (18 atoms, 32 k-points): from 10 s (bands at 24 k-points) to 30 s (bands at 320 k-points) on 16 vCPUs (AMD EPYC), summing to 97 s.", "r²SCAN+rVV10 single point with band energies (18 atoms, 32 k-points, bands at 1 k-point): 11 s on 4 vCPUs (AMD EPYC).", "BoltzTraP2, band interpolation and Boltzmann transport (18 atoms, 20 bands, 172 irreducible k-points): 6 s on 4 vCPUs (AMD EPYC).", "Together these used 27 vCPU-minutes."]}}